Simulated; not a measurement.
{"formula": "Co3Mn3Sn2O16", "space_group": "Cm", "property": "effective masses", "method": {"name": "r²SCAN+U without spin–orbit coupling or phonons, as the bare bands' conductivity masses, averaged over each edge's carriers at 300 K", "program": "The DFT code and BoltzTraP2 26.3.1"}, "notes": ["A carrier's mass is the harmonic mean over directions.", "The distance to the next band is the least at one k-point, among the states within 0.1 eV of the edge.", "The moments are held in their order, which a real crystal may have lost at 300 K. Another order, even of nearly the same energy, can halve or double a heavy mass.", "Values are capped at 50 mₑ. A heavier mass is only rough, and the interpolation's noise can make it far too light.", "These masses can depend strongly on the U, and with the same U two codes differed by a quarter in one of our tests. Real carriers in such a crystal may hop as small polarons, which are left out.", "The remaining notes are on the crystal's structure and ground state.", "In our tests on oxides, the gap in r²SCAN with a U missed measured ones by 0.5 eV on average, and was about as often too wide as too narrow.", "r²SCAN+U can choose the wrong magnetic order, or give one to a crystal that really has none."], "caution": "Some of these results are doubtful; see the notes after them.", "values": {"electron_mass_mₑ": 11, "electron_masses_by_direction_mₑ": {"along b": 4.4, "at 9° from the normal to the ab plane": 48, "at 9° from a": "over 50"}, "electron_density_of_states_mass_mₑ": 10, "effective_density_of_conduction_states_at_300_K_per_cm3": 8.1e+20, "distance_to_the_next_conduction_band_of_its_spin_eV": 0.01, "hole_mass_mₑ": 23, "hole_masses_by_direction_mₑ": {"along a": 11, "along b": 34, "along c": "over 50"}, "hole_density_of_states_mass_mₑ": 17, "effective_density_of_valence_states_at_300_K_per_cm3": 1.8e+21, "distance_to_the_next_valence_band_of_its_spin_eV": 0.01}, "structure": {"cell": {"a": 9.789, "b": 5.664, "c": 9.29, "beta": 90.96}, "sites": [["Co", "2a", 0, 0, 0], ["Co", "4b", 0.0834, 0.2509, 0.4992], ["Mn", "2a", 0.335, 0, 0.4955], ["Mn", "4b", 0.2508, 0.2516, 0.9959], ["Sn", "2a", 0.5018, 0, 0.2204], ["Sn", "2a", 0.8351, 0, 0.7184], ["O", "2a", 0.0096, 0, 0.6008], ["O", "2a", 0.1657, 0, 0.3954], ["O", "2a", 0.1659, 0, 0.8952], ["O", "2a", 0.3265, 0, 0.1066], ["O", "2a", 0.5007, 0, 0.603], ["O", "2a", 0.6506, 0, 0.3883], ["O", "2a", 0.6831, 0, 0.8785], ["O", "2a", 0.8337, 0, 0.1027], ["O", "4b", 0.0876, 0.2371, 0.1038], ["O", "4b", 0.2456, 0.2373, 0.6043], ["O", "4b", 0.411, 0.2762, 0.8834], ["O", "4b", 0.4272, 0.2271, 0.382]], "relaxed_in": "r²SCAN+U (U = 2.3 eV on Co and 1.7 eV on Mn)", "starting_structure": "a calculated one from the Alexandria database"}, "ground_state": {"method": "r²SCAN+U", "program": "dft", "energy_above_hull_meV_per_atom": 133, "magnetic_order": "antiferromagnetic"}, "notes_on_the_results": {"notes": ["Electrons: 4.41 mₑ along b, 47.5 at 9° from the normal to the ab plane and 59 at 9° from a, with a harmonic mean of 11.3. Their density-of-states mass, with all bands and valleys, is 10.1 mₑ. At the edge's own wavevector, the next band of its spin lies 0.12 eV higher. Among the states within 0.1 eV of the edge, that vertical distance falls to about 0.01 eV.", "Holes: 11.2 mₑ along a, 33.7 along b and 92 along c, with a harmonic mean of 23.1. Their density-of-states mass, with all bands and valleys, is 17.3 mₑ. At the edge's own wavevector, the next band of its spin lies 0.16 eV lower. Among the states within 0.1 eV of the edge, that vertical distance falls to about 0.01 eV.", "The gap of these bands, 1.56 eV, is well under HSE06's, 2.70, but HSE06 can overstate the gaps of such compounds, so either may be the nearer.", "The magnetic cell is twice as large as the crystal's primitive cell. That folds the bands, so the next band can be the same one, brought from another wavevector."], "on_the_method": {"known_error": "We have no test on magnets or on bands as narrow as its electrons' and holes', whose masses depend strongly on the functional and the U, and whose real carriers often hop as small polarons."}}, "run_times": {"this_property": ["r²SCAN+U single point with band energies, 9 runs (48 atoms, 90 k-points, spin-polarised): from 97 s (bands at 1 k-point) to 5.5 min (bands at 160 k-points) on 16 vCPUs (AMD EPYC), summing to 36 min.", "BoltzTraP2, band interpolation and Boltzmann transport (48 atoms, 38 bands, 419 irreducible k-points): 10 s on 4 vCPUs (AMD EPYC).", "Together these used 9.7 vCPU-hours."]}}